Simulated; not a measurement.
{"formula": "SrRhPdSnSb", "space_group": "P4/nmm", "property": "electric field gradients and quadrupole couplings", "method": {"name": "r²SCAN", "program": "our DFT code", "known_error": "In our tests on 74 crystals, 83 quadrupole couplings of various elements lay typically 10% from the measured ones, and within 25% four times in five, though small ones can be far off."}, "notes": ["The gradients are for atoms at rest. Vzz is the tensor's principal value of largest size. A coupling is the size of eQVzz/h, for the isotope's tabulated quadrupole moment Q (Stone, IAEA, INDC(NDS)-0833, 2021).", "Spin–orbit coupling is left out, which can move the gradients at and beside Sn and Sb. In our tests it moved some heavy elements' by next to nothing, and Bi's in Bi₂Se₃ by over half.", "The gradient at Pd is what is left of large parts that cancel. In our repeats of gradients over 0.3 × 10²¹ V/m² that passed our other checks, our DFT code's and VASP's sizes differed by over a quarter at 3 of 36 sites of Pd and 12 of 55 of Pt."], "caution": "Some of these results are doubtful; see the notes after them.", "structure": {"origin_choice": 2, "cell": {"a": 4.622, "c": 10.609}, "sites": [["Sr", "2c", 0.25, 0.25, 0.2425], ["Rh", "2c", 0.25, 0.25, 0.6242], ["Pd", "2a", 0.75, 0.25, 0], ["Sn", "2b", 0.75, 0.25, 0.5], ["Sb", "2c", 0.25, 0.25, 0.8672]], "relaxed_in": "r²SCAN", "starting_structure": "a calculated one from the Open Quantum Materials Database"}, "values": {"sites": {"Sr": {"Vzz_1e21_V_per_m2": 1.65, "asymmetry": 0.0, "isotope": "87Sr", "quadrupole_coupling_size_MHz": 12.2, "highest_NQR_line_MHz": 2.03}, "Rh": {"Vzz_1e21_V_per_m2": -0.32, "asymmetry": 0.0}, "Pd": {"Vzz_1e21_V_per_m2": 2.76, "asymmetry": 0.0, "isotope": "105Pd", "quadrupole_coupling_size_MHz": 44.0, "highest_NQR_line_MHz": 13.2}, "Sn": {"Vzz_1e21_V_per_m2": -5.48, "asymmetry": 0.0}, "Sb": {"Vzz_1e21_V_per_m2": 0.62, "asymmetry": 0.0, "Vzz_axis": "along c (towards a neighbouring Rh)", "isotope": "121Sb", "quadrupole_coupling_size_MHz": 8.17, "highest_NQR_line_MHz": 2.45}}}, "ground_state": {"method": "r²SCAN", "program": "our DFT code", "energy_above_hull_meV_per_atom": 19, "magnetic_order": "none"}, "notes_on_the_results": {"notes": ["At Sb, a coarser mesh of k-points changes the gradient by 12%.", "By Löwdin's projections, Sb's p orbital along the axis of Vzz holds 1.11 electrons, and the two across it 1.19 each on average. These counts move charge from anions to cations, so they compare only between sites with like neighbours, and to about 0.03 electron. In our tests an imbalance of under 0.2 electron followed the gradient poorly.", "At Sr, Rh, Pd and Sn, a coarser mesh of k-points may change the gradient by up to a quarter, or by 0.04 × 10²¹ V/m² where it is small."]}, "run_times": {"this_property": ["Our DFT code, r²SCAN single point with electric field gradients (10 atoms, 1,690 k-points): 19 s on 16 vCPUs (AMD EPYC).", "Our DFT code, r²SCAN single point with electric field gradients (10 atoms, 784 k-points): 48 s on 4 vCPUs (Intel Xeon).", "Our DFT code, r²SCAN single point (10 atoms, 384 k-points): 66 s on 4 vCPUs (Intel Xeon).", "Together these used 13 vCPU-minutes."]}}